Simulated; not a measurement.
{"formula": "TlAgRhF6", "space_group": "P312", "property": "electric field gradients and quadrupole couplings", "method": {"name": "r²SCAN", "program": "dft", "known_error": "In our tests on 74 crystals, none a known magnet or with a U, 83 quadrupole couplings lay typically 10% from the measured ones, but small ones can be far off, and in four salts with nearly degenerate d orbitals Fe's Mössbauer splittings were mostly 1.6 to 3 times too large."}, "notes": ["The gradients are for atoms at rest. Vzz is the tensor's principal value of largest size.", "Spin–orbit coupling is left out, which can move the gradients at and beside Tl. In our tests it moved some heavy elements' by next to nothing, and Bi's in Bi₂Se₃ by over half.", "We haven't compared a gradient at Tl with measurement, so the known error doesn't cover it.", "The remaining notes are on the crystal's structure and ground state.", "The ground state's two gaps alone don't show whether spin–orbit coupling has inverted the bands.", "The magnetic orders were compared without spin–orbit coupling, which is strong on Rh, and can change which is lowest.", "r²SCAN can choose the wrong magnetic order, or give one to a crystal that really has none."], "caution": "The crystal's structure or ground state is in some doubt; see the notes after the results.", "values": {"sites": {"Tl": {"Vzz_1e21_V_per_m2": -1.25, "asymmetry": 0.57}, "Ag": {"Vzz_1e21_V_per_m2": 2.91, "asymmetry": 0.59, "Vzz_axis": "at 60° to its shortest bond (to F)"}, "Rh": {"Vzz_1e21_V_per_m2": -19.1, "asymmetry": 0.03}, "F": {"Vzz_1e21_V_per_m2": 15.3, "asymmetry": 0.52}}}, "structure": {"cell": {"a": 5.935, "c": 5.302}, "sites": [["Tl", "1a", 0, 0, 0], ["Ag", "1d", "1/3", "2/3", 0.5], ["Rh", "1f", "2/3", "1/3", 0.5], ["F", "6l", 0.3999, 0.0576, 0.7014]], "relaxed_in": "r²SCAN", "starting_structure": "a calculated one from the Alexandria database"}, "ground_state": {"method": "r²SCAN", "program": "dft", "energy_above_hull_meV_per_atom": 55, "magnetic_order": "antiferromagnetic"}, "notes_on_the_results": {"notes": ["By Löwdin's projections, Ag's d orbitals hold 9.85 electrons, and dxy + dx²−y² − (dxz + dyz)/2 − dz² is −0.04, with z along the axis of Vzz. These counts move charge from anions to cations, so they compare only between sites with like neighbours, and to about 0.03 electron. A positive imbalance makes Vzz more positive, but uneven p orbitals, which aren't counted, often outweigh it.", "The gradients are those of the magnetic state, whose order, uneven filling of the orbitals or slight distortion can give a site a gradient or an asymmetry that the structure's symmetry forbids. Where it makes a site's atoms differ, the largest is given. Vzz runs from +14.6 to +15.3 at F.", "The remaining notes are on the crystal's structure and ground state.", "In its magnetic order, a distortion shifts atoms by up to 0.03 Å, which is averaged out in the structure that is given.", "Without a U, the gap in r²SCAN of a compound with moments on an open d shell can be several times too narrow."]}, "run_times": {"this_property": ["r²SCAN single point with electric field gradients (18 atoms, 384 k-points, spin-polarised): 1.9 min on 16 vCPUs (AMD EPYC).", "r²SCAN single point (18 atoms, 384 k-points, spin-polarised): 4.5 min on 16 vCPUs (Intel Xeon).", "Together these used 1.7 vCPU-hours."]}}